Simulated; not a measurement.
{"formula": "RbMgTiBr6", "space_group": "C2/c", "property": "Bader charges", "method": {"name": "r²SCAN+U+rVV10 (U = 1.4 eV on Ti), with Bader's analysis of the density", "program": "our DFT code", "known_error": "In our tests on over 100 crystals, our DFT code's and VASP's mean charges of an element differed by 0.01 e in the median, and by about 0.3 e at most, in perchlorates, where our DFT code's match a calculation with all the electrons."}, "notes": ["A Bader charge is not an oxidation state: in a salt it's usually smaller, and in an alloy it also counts how the atoms share the space.", "Our own script averages the atoms' charges, and gives any maximum of the density on a bond between two like atoms of a non-metal or metalloid to those atoms.", "The remaining notes are on the crystal's structure and ground state.", "The crystal's structure is within 0.1 Å of space group P-31c.", "In our tests on five chlorides and bromides, the gap in r²SCAN with a U was up to 1.5 eV too narrow.", "r²SCAN+U+rVV10 can choose the wrong magnetic order, or give one to a crystal that really has none.", "A U can give moments to a compound with one d electron that really has none, as it does the metal SrVO₃, and VO₂, whose ions really pair.", "With a U, an order of the d orbitals can distort a crystal far more than it really does."], "caution": "The crystal's structure or ground state is in some doubt; see the notes after the results.", "structure": {"cell": {"a": 6.815, "b": 11.763, "c": 15.011, "beta": 90.28}, "sites": [["Rb", "4a", 0, 0, 0], ["Mg", "4e", 0, 0.3299, 0.25], ["Ti", "4e", 0, 0.6664, 0.25], ["Br", "8f", 0.132, 0.4979, 0.8494], ["Br", "8f", 0.1786, 0.1866, 0.8498], ["Br", "8f", 0.1908, 0.1833, 0.3517]], "relaxed_in": "r²SCAN+U+rVV10 (U = 1.4 eV on Ti)", "starting_structure": "a calculated one from the Alexandria database"}, "values": {"mean_charges_e": {"Rb": 0.87, "Mg": 1.71, "Ti": 1.82, "Br": -0.73}, "mean_basin_volumes_Å3": {"Rb": 29.3, "Mg": 5.9, "Ti": 10.4, "Br": 39.3}}, "ground_state": {"method": "r²SCAN+U+rVV10", "program": "our DFT code", "energy_above_hull_meV_per_atom": 33, "magnetic_order": "ferromagnetic", "kind_of_order_is_decided_in_this_method": false}, "notes_on_the_results": {"notes": ["The basins leave out 6% of the cell, where the density is under 0.001 electrons per bohr³.", "The remaining notes are on the crystal's structure and ground state.", "The crystal's relaxation began in space group P-31c with 18 atoms in the primitive cell, and didn't keep that symmetry.", "The magnetic order is undecided, since the lowest states are too close to rank with confidence."]}, "run_times": {"this_property": ["Our DFT code, r²SCAN+U+rVV10 single point with Bader charges (18 atoms, 75 k-points, spin-polarised): 63 s on 16 vCPUs (Intel Xeon)."]}}